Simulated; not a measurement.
{"formula": "BaMgTe2", "space_group": "Pnma", "property": "point defect", "of": {"defect": "Ba on Mg's site"}, "method": {"name": "DD-RSH-CAM supercell at one k-point, with the atoms held where r²SCAN+rVV10 left them after a search in PBEsol, and corrected for its size", "program": "VASP 6.6.1, with our DFT code for the band gap and the permittivities, and pydefect 0.10.1 for the correction"}, "notes": ["Charges from +2 to −2 were calculated, in a supercell of 64 atoms whose images lie 12.2 Å apart. There, at one mean-value k-point, away from Γ, VASP relaxed 15 defect structures with PBEsol, and then, with r²SCAN+rVV10, the best at each charge that the defect held. A relaxation stops, often at its first step in the second functional, once it is predicted to gain under 4 meV more in the first or 8 meV in the second, and that gain is counted. One that runs out of steps may have up to 50 meV left. The size correction (after Kumagai and Oba) uses a static permittivity of 11 to 25 by axis.", "An electron that might trap itself beside it wasn't sought.", "The remaining notes are on the crystal's structure and ground state.", "The gap in r²SCAN+rVV10 is typically 20 to 30% too narrow, by our tests.", "With spin–orbit coupling a gap in r²SCAN+rVV10 is usually too narrow, so it needn't be nearer the real one than the gap without."], "caution": "Some of these results are doubtful; see the notes after them.", "structure": {"cell": {"a": 8.009, "b": 4.632, "c": 14.987}, "sites": [["Ba", "4c", 0.1248, 0.25, 0.1408], ["Mg", "4c", 0.4112, 0.25, 0.8927], ["Te", "4c", 0.1259, 0.25, 0.7535], ["Te", "4c", 0.2201, 0.25, 0.4765]], "relaxed_in": "r²SCAN+rVV10", "starting_structure": "a calculated one from the Alexandria database"}, "values": {"stable_charges": null, "transition_levels": null}, "ground_state": {"method": "r²SCAN+rVV10", "program": "our DFT code", "energy_above_hull_meV_per_atom": 37, "magnetic_order": "none"}, "notes_on_the_results": {"notes": ["VASP then ran DD-RSH-CAM on two of the defect's structures and on the perfect cell, with the atoms held. Those are the states that were stable in r²SCAN or might become so, and the hybrid hasn't tested any other charge. The valence-band top is the perfect cell's highest level, moved by r²SCAN's step from its k-point to the true top, and the gap of 2.3 eV is DD-RSH-CAM's by our DFT code. These values leave out spin–orbit coupling, which narrows the ground state's gap by 0.12 eV. DD-RSH-CAM's share of exact exchange falls from 100% at short range to 16% at long range, which is the inverse of the crystal's electronic permittivity, and is half way between at 0.4 Å.", "Its levels in DD-RSH-CAM aren't settled, since at a charge of +1 a carrier has a wide orbital, which in so small a cell gains up to 0.2 eV too much by exchange with itself.", "Counting from the valence-band top, the study from r²SCAN+rVV10's energies, in HSE06's gap of 1.9 eV, has (+1/0) at 0.34 eV. That puts (+1/0) 1.61 eV below HSE06's conduction-band bottom. That study's energy at a charge of +1 isn't plain r²SCAN's, whose self-interaction tends to spread a carrier. The trapped hole's energy is taken from its orbital, as calculated in the same structure without that carrier. Not all of that study's levels are settled.", "These further numbers aren't settled. By DD-RSH-CAM's own states, at +1 and 0, (+1/0) lies 0.36 eV above the valence-band top. The energy of so spread a hole depends on the cell. At its one k-point, the perfect crystal's highest filled level lies 0.03 eV below the valence-band top, and the hole gains up to 0.22 eV by exchange with itself."], "on_the_method": {"known_error": "This sort of defect wasn't checked systematically, but donors' levels deeper than 0.1 eV were 0.4 eV from measured ones on average, and anion vacancies' 0.2 eV."}}, "run_times": {"this_property": ["Our DFT code, r²SCAN DFPT permittivity and Born charges with their ground state (16 atoms, 30 k-points, further k-points of its own for the field's response): 3.6 min on 4 vCPUs (AMD EPYC 9R45).", "Our DFT code, RPA@r²SCAN dielectric matrix at one q-point with its ground state (16 atoms, 2 k-points, 2,320 empty bands, 100 eV screening cutoff): 2.4 min on 16 vCPUs (Intel Xeon).", "Our DFT code, DD-RSH-CAM single point (16 atoms, 30 k-points): 2.6 min on 32 vCPUs (Intel Xeon).", "Our DFT code, r²SCAN single point, 2 runs (16 atoms): 25 s (24 k-points) and 34 s (72 k-points) on 4 vCPUs (Intel Xeon).", "Our DFT code, r²SCAN single point with band energies (16 atoms, 24 k-points, bands at 86 k-points): 40 s on 4 vCPUs (Intel Xeon 6975P-C).", "Our DFT code, r²SCAN single point with band energies (16 atoms, 24 k-points, bands at 7 k-points): 5 s on 16 vCPUs (AMD EPYC).", "Our DFT code, HSE06 single point (16 atoms, 30 k-points): 90 s on 32 vCPUs (AMD EPYC).", "Our DFT code, r²SCAN single point with band energies (16 atoms, 32 k-points, bands at 4 k-points): 21 s on 4 vCPUs (AMD EPYC).", "Our DFT code, r²SCAN DFPT Γ-point phonons, permittivity and Born charges with their ground state (16 atoms, 30 k-points, further k-points of its own for the field's response): 86 s on 16 vCPUs (AMD EPYC).", "pydefect, finite-size charge corrections, 17 runs: 2 to 8 s each on 4 vCPUs, summing to 54 s.", "Its runs, timed or not, include those on the perfect crystal, and the semilocal search for the defect's structures."]}}